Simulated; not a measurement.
{"formula": "Mn6Si2B", "space_group": "P-62m", "property": "Raman spectrum", "method": {"name": "harmonic modes at Γ, from force constants by displacements in r²SCAN", "program": "The DFT code, with our own scripts for the modes and their symmetries", "known_error": "In our tests on 8 metals, half of 23 measured Raman lines were met within 2.1%, but three were 13 to 15% off."}, "notes": ["Only a few kinds of bond are examined in naming a mode's motion, so it may also stretch others.", "The lines' areas aren't calculated.", "Scattering by magnons is left out.", "The k-points can move a metal's low modes far: in our tests a denser mesh raised one by half in one metal, and made a large imaginary one real in another.", "The remaining notes are on the crystal's structure and ground state.", "r²SCAN can give a metal moments that are too large, or that the real one lacks, and can choose the wrong order.", "r²SCAN's large moments on Mn made several metals' volumes over 5% too large in our tests."], "caution": "Some of these results are doubtful; see the notes after them.", "values": {"lines_allowed_by_symmetry": 10, "strongest_line_cm-1": null, "strongest_line_percent_of_area": null, "strongest_line_efficiency_1e-9_per_cm_per_sr": null, "total_efficiency_1e-9_per_cm_per_sr": null, "lines": [{"frequency_cm-1": 183, "symmetry": "E′", "kinetic_energy_and_motion": "Mn 84%"}, {"frequency_cm-1": 200, "symmetry": "A1′", "kinetic_energy_and_motion": "Mn 100%"}, {"frequency_cm-1": 205, "symmetry": "E″", "kinetic_energy_and_motion": "Mn 100%"}, {"frequency_cm-1": 217, "symmetry": "E′", "kinetic_energy_and_motion": "Mn 86%"}, {"frequency_cm-1": 235, "symmetry": "E″", "kinetic_energy_and_motion": "Mn 100%"}, {"frequency_cm-1": 279, "symmetry": "E′", "kinetic_energy_and_motion": "Mn 87%"}, {"frequency_cm-1": 310, "symmetry": "A1′", "kinetic_energy_and_motion": "Mn 100%"}, {"frequency_cm-1": 352, "symmetry": "E′", "kinetic_energy_and_motion": "Si 66%, Mn 19%, B 16%"}, {"frequency_cm-1": 368, "symmetry": "E′", "kinetic_energy_and_motion": "Si 65%, Mn 20%, B 15%"}, {"frequency_cm-1": 410, "symmetry": "E′", "kinetic_energy_and_motion": "B 56%, Si 23%, Mn 21%; stretches Mn–B"}], "optical_modes_by_where_symmetry_allows_them": {"Raman": "2A1′ + 2E″", "infrared": "3A2″", "Raman and infrared": "6E′", "neither Raman nor infrared": "A1″ + 2A2′"}}, "structure": {"cell": {"a": 6.371, "c": 3.061}, "sites": [["Mn", "3f", 0.2411, 0, 0], ["Mn", "3g", 0.6031, 0, 0.5], ["Si", "2c", "1/3", "2/3", 0], ["B", "1b", 0, 0, 0.5]], "relaxed_in": "r²SCAN", "starting_structure": "a calculated one from the Alexandria database"}, "ground_state": {"method": "r²SCAN", "program": "dft", "energy_above_hull_meV_per_atom": 38, "magnetic_order": "ferromagnetic"}, "notes_on_the_results": {"notes": ["In r²SCAN the crystal has no gap, so any laser would be in resonance.", "A separate calculation of its harmonic spectrum, by frozen waves, found no imaginary mode at its own wavevectors."]}, "run_times": {"this_property": ["r²SCAN finite-difference Γ-point phonons with their ground state (9 atoms, 1,024 k-points, spin-polarised): 6.8 min on 16 vCPUs (AMD EPYC)."]}}